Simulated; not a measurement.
{"formula": "VRh4Zn3", "space_group": "R-3m", "property": "optical response and colour of a metal", "method": {"name": "r²SCAN", "program": "dft", "known_error": "In our tests on 21 metals, its reflectance near 633 nm missed the measured one by 4 percentage points in the median, but by 19 to 28 in copper, TiN and AuAl₂, and in an earlier test by 38 in VN."}, "notes": ["The spectrum is that of independent particles, without local fields or spin–orbit coupling. The free electrons' damping isn't calculated, but taken as 0.1 eV. The transitions between bands are smeared by 0.1 eV, and their lifetimes, which would smooth peaks and dips, are left out.", "A reflectance is a flat surface's at normal incidence, and the colour is that of its mirror reflection in daylight. They and ε are means over polarisations. The film is free-standing and has that mean ε, and the sunlight is AM1.5G. The sphere is far smaller than the wavelength, and a value for a range is a mean over photon energy.", "The lowest plasmon is taken as the first energy at which ε₁ rises through zero with an ε₂ under 2, or under 5 if that zero is sharp. The strongest peak of energy loss can lie far higher. Over 8 eV ε₁ often grazes zero, so the plasmon can be many eV wide, and another zero could have counted. Its energy hasn't been tested against measurement."], "structure": {"cell": {"a": 4.229, "c": 20.62}, "sites": [["V", "3a", 0, 0, 0], ["Rh", "6c", 0, 0, 0.1222], ["Rh", "6c", 0, 0, 0.3732], ["Zn", "3b", 0, 0, 0.5], ["Zn", "6c", 0, 0, 0.2487]], "relaxed_in": "r²SCAN", "starting_structure": "a guess, made by putting other elements into another crystal's structure, and relaxing or resizing it with learned potentials"}, "values": {"unscreened_plasma_energy_of_free_electrons_eV": 3.17, "least_unscreened_plasma_energy_over_polarisations_eV": 2.58, "polarisation_of_plasmon_and_onset": "across c", "lowest_plasmon_eV": 14.31, "interband_onset_eV": null, "reflectance_percent": {"450 nm": 65, "550 nm": 62, "633 nm": 64, "650 nm": 64}, "permittivity_at_633_nm": {"ε1": 5.8, "ε2": 46}, "interband_ε2": {"0.5 eV": 66, "0.75 eV": 44, "1 eV": 27, "1.25 eV": 22, "1.5 eV": 27, "2 eV": 44, "3 eV": 21, "5 eV": 6.2}, "colour_CIELAB": {"L*": 83, "a*": 2, "b*": -2, "C*": 2}, "sunlight_absorbed_by_an_opaque_piece_percent": 39, "daylight_through_a_10_nm_film_percent": 11, "width_of_hyperbolic_range_eV": 0.0, "absorption_of_a_small_sphere_in_water_um2_per_um3": {"400 to 700 nm": 8.6, "700 to 1350 nm": 3.4}, "mean_interband_ε2_from_800_to_2500_nm": 34}, "ground_state": {"method": "r²SCAN", "program": "dft", "energy_above_hull_meV_per_atom": 2, "magnetic_order": "none"}, "notes_on_the_results": {"notes": ["The free electrons' plasma energy is 3.17 eV (3.4 across c and 2.6 along c). The plasmon is given for light polarised across c, where the crystal conducts best. That polarisation's ε₁ first rises through zero at 0.99 eV, but with an ε₂ of 28 that is too damped to count as a plasmon. The lowest zero that is sharp, or has little loss, is the plasmon at 14.31 eV.", "Up to 8 eV, the mean ε₂ of the transitions between bands has a local peak of 46 at 1.9 eV. For light polarised across c, the ε₂ of the transitions between bands is already over 1 at 0.3 eV, the lowest energy that is looked at, so no onset is given. A clear window, in which it stays under 1 just above the plasmon, is looked for only where the plasmon lies under 5 eV.", "The absorption of a small sphere of it in water has no strong, clear peak between 0.5 and 5 eV, but rises to 84 μm² per μm³ by 5 eV. The sphere's plasmon needs ε₁ near −3.5 and a small ε₂.", "From 0.3 eV, the lowest energy that is looked at, to 0.99 eV, ε₁ is negative for one polarisation and positive for another, and that is the widest of several such stretches. But to count as hyperbolic it has to be larger in size than ε₂ in both, and no such range is 0.05 eV wide. Within that stretch it comes nearest at 0.52 eV, where ε is −19 + 75i across c and 15 + 65i along c."]}, "run_times": {"this_property": ["r²SCAN single point with independent-particle optics (8 atoms, 500 k-points, 118 bands, k·p interpolation between the k-points): 91 s on 4 vCPUs (Intel Xeon)."]}}